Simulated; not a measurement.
{"formula": "Ce2H2ICl3", "space_group": "P3m1", "property": "a calculation that gave no result", "of": {"calculation": "an absorption spectrum", "settings": {"gap": "HSE06", "wavelength": 589, "thickness": 500}}, "method": {"name": "an absorption spectrum, for the crystal as relaxed in r²SCAN+rVV10", "program": "dft"}, "notes": ["The remaining notes are on the crystal's structure and ground state.", "r²SCAN leaves the 4f electron of trivalent Ce at the Fermi level, which can make an insulator a metal. A partly filled 4f shell has several states in r²SCAN, and a calculation can end in one that is up to 0.1 eV per atom above the lowest.", "Beside the open 4f shell of trivalent Ce, Eu or Yb, the gap in r²SCAN+rVV10 usually opens at the 4f levels, and was 4 to 8 times too narrow in our tests on five oxides.", "r²SCAN+rVV10 can choose the wrong magnetic order, or give one to a crystal that really has none."], "caution": "The crystal's structure or ground state is in some doubt; see the notes after the results.", "structure": {"cell": {"a": 4.021, "c": 13.504}, "sites": [["Ce", "1a", 0, 0, 0], ["Ce", "1a", 0, 0, 0.4694], ["H", "1b", "1/3", "2/3", 0.4694], ["H", "1c", "2/3", "1/3", 0.9956], ["I", "1b", "1/3", "2/3", 0.8349], ["Cl", "1b", "1/3", "2/3", 0.1279], ["Cl", "1c", "2/3", "1/3", 0.3397], ["Cl", "1c", "2/3", "1/3", 0.5991]], "relaxed_in": "r²SCAN+rVV10", "starting_structure": "a calculated one from the Open Quantum Materials Database"}, "ground_state": {"method": "r²SCAN+rVV10", "program": "dft", "energy_above_hull_meV_per_atom": 4, "magnetic_order": "ferromagnetic", "kind_of_order_is_decided_in_this_method": false}, "notes_on_the_results": {"notes": ["The electrons settled in another state when the spectrum was calculated.", "The remaining notes are on the crystal's structure and ground state.", "The magnetic order is undecided, since no other order was obtained on this structure.", "A distortion to a lower symmetry shifts atoms by up to 0.01 Å, which is averaged out in the structure that is given."]}, "run_times": {"this_calculation": ["r²SCAN+rVV10 single point with independent-particle optics, with its SCF unconverged, 2 runs (32 atoms, 72 k-points, 235 empty bands, spin-polarised): 20 to 37 min each on 16 vCPUs (AMD EPYC).", "r²SCAN+rVV10 single point with independent-particle optics (32 atoms, 72 k-points, 235 empty bands, k·p interpolation between the k-points, spin-polarised): 2.5 h on 32 vCPUs (Intel Xeon).", "Together these used 96 vCPU-hours."]}}